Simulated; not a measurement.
{"formula": "C13H14Cl2CoN2", "space_group": "P2_1/m", "property": "relaxed structure and formation energy", "method": {"name": "r²SCAN+rVV10", "program": "dft", "known_error": "On molecular and organic crystals with hydrogen in our tests, none with a Hubbard U, it put 14 formation energies 0.1 eV per atom below their measured enthalpies, and made volumes 5% too small, on average. Its competing phases and elements may have used any of our builds. Put on one zero, their energies agreed within 0.13 meV per atom in nine of ten, but about one magnetic run in fifty ended in another state."}, "notes": ["The hull is built from a list of measured and predicted phases of these elements, in the same method. Most of those were relaxed by a learned potential and then loosely by DFT, which in a few left the potential's cell as it was.", "In our tests the cohesive energies of 22 transition metals missed by 0.4 eV per atom on average, and a compound carries its elements' errors in proportion.", "The formation energy leaves out zero-point energy, which matters with so much hydrogen.", "An organic compound can lie far above the hull and still keep, since its bonds change only over high barriers.", "The groups are judged by their atoms' distances, and leave out bonds to metals.", "A label such as H1 counts that element's sites, in the structure's order.", "The formation energy is relative to N₂ molecules, H₂ molecules, ferromagnetic fcc Co (lower in r²SCAN+rVV10 than its usual form), graphite and Cl₂ molecules.", "Our list of phases has no other structure of this formula, so none was compared.", "Without a U, the gap in r²SCAN+rVV10 of a compound with moments on an open d shell can be several times too narrow.", "r²SCAN+rVV10 can choose the wrong magnetic order, or give one to a crystal that really has none."], "caution": "Some of these results are doubtful; see the notes after them.", "structure": {"cell": {"a": 5.021, "b": 12.782, "c": 10.266, "beta": 92.75}, "sites": [["N", "4f", 0.2558, 0.1187, 0.239], ["H", "2e", 0.0253, 0.25, 0.8379], ["H", "2e", 0.888, 0.25, 0.6767], ["H", "4f", 0.0279, 0.1475, 0.0698], ["H", "4f", 0.1821, 0.5807, 0.4476], ["H", "4f", 0.2706, 0.0043, 0.9049], ["H", "4f", 0.2903, 0.155, 0.6038], ["H", "4f", 0.4168, 0.1487, 0.7678], ["H", "4f", 0.4607, 0.0778, 0.4095], ["Co", "2e", 0.4689, 0.25, 0.2192], ["C", "2e", 0.076, 0.25, 0.7354], ["C", "4f", 0.056, 0.0954, 0.1525], ["C", "4f", 0.0695, 0.0556, 0.7253], ["C", "4f", 0.1099, 0.5101, 0.8327], ["C", "4f", 0.1415, 0.5312, 0.3631], ["C", "4f", 0.2342, 0.1512, 0.7056], ["C", "4f", 0.2967, 0.0557, 0.3427], ["Cl", "2e", 0.5558, 0.25, 0.0077], ["Cl", "2e", 0.763, 0.25, 0.3909]], "relaxed_in": "r²SCAN+rVV10", "before_relaxation": {"source": "a measured one from the Crystallography Open Database", "space_group": "P2_1/m", "cell": {"a": 5.189, "b": 12.98, "c": 10.493, "beta": 93.59}, "sites": [["N", "4f", 0.2432, 0.1186, 0.242], ["H", "2e", 0.0202, 0.25, 0.8249], ["H", "2e", 0.901, 0.25, 0.6837], ["H", "4f", 0.0177, 0.1354, 0.0866], ["H", "4f", 0.1832, 0.5728, 0.4304], ["H", "4f", 0.2365, 0.0056, 0.8901], ["H", "4f", 0.2657, 0.1552, 0.6216], ["H", "4f", 0.3684, 0.1504, 0.7653], ["H", "4f", 0.4187, 0.0721, 0.4025], ["Co", "2e", 0.4522, 0.25, 0.2223], ["C", "2e", 0.0619, 0.25, 0.736], ["C", "4f", 0.0501, 0.0933, 0.1576], ["C", "4f", 0.0582, 0.0573, 0.7266], ["C", "4f", 0.1026, 0.5081, 0.8294], ["C", "4f", 0.1439, 0.531, 0.3599], ["C", "4f", 0.2133, 0.1528, 0.7087], ["C", "4f", 0.2861, 0.0559, 0.3421], ["Cl", "2e", 0.5451, 0.25, 0.0167], ["Cl", "2e", 0.7427, 0.25, 0.3911]]}}, "values": {"formation_energy_eV_per_atom": -0.158, "energy_above_hull_meV_per_atom": 167, "cohesive_energy_eV_per_atom": 4.85, "band_gap_eV": 1.97, "gap_is_direct": false, "least_direct_gap_eV": 1.98, "density_g_per_cm3": 1.66, "volume_Å3_per_atom": 10.28, "magnetic_order": "antiferromagnetic", "kind_of_order_is_decided_in_this_method": false, "net_moment_μB_per_formula_unit": 0.0, "covalent_groups_of_non_metals_per_formula_unit": {"C13H14N2": 1}, "dimensions_of_bonding": 1, "is_polar": false, "nearest_neighbours_Å": {"H–C": 1.08, "N–C": 1.34, "C–C": 1.38, "N–Co": 2.01, "Co–Cl": 2.24}, "neighbours": {"N": "2 C at 1.34 Å (118° apart) and 1 Co at 2.01 Å", "H1, H2, H3, H4, H5, H6, H7 and H8": "1 C at 1.08 to 1.10 Å", "Co": "2 N at 2.01 Å (114° apart) and 2 Cl at 2.24 Å [CoN₂Cl₂ tetrahedron, angles 103 to 128°]", "C1 and C6": "2 H at 1.09 to 1.10 Å (107 to 108° apart) and 2 C at 1.49 to 1.53 Å (C–C–C 111°)", "C2 and C7": "1 H at 1.08 Å, 1 N at 1.34 Å and 1 C at 1.38 Å (N–C–C 123°)", "C3": "3 C (1 at 1.39, 1 at 1.40 and 1 at 1.49 Å)", "C4 and C5": "1 H at 1.08 to 1.09 Å and 2 C at 1.38 to 1.40 Å (C–C–C 120°)", "Cl1 and Cl2": "1 Co at 2.24 Å"}, "lowest_mixture_of_other_formulas": [{"formula": "NH4Cl", "space_group": "P-43m", "share_of_atoms": 0.375, "formation_energy_eV_per_atom": -0.706, "structure_is_from": "the Materials Project"}, {"formula": "C", "share_of_atoms": 0.359}, {"formula": "CH4", "space_group": "I-43m", "share_of_atoms": 0.234, "formation_energy_eV_per_atom": -0.258, "structure_is_from": "the Materials Project"}, {"formula": "Co", "share_of_atoms": 0.031}], "energy_above_that_mixture_meV_per_atom": 167}, "measured": ["Measured at an unlisted temperature: a = 5.189 Å, b = 12.980 Å, c = 10.493 Å and β = 93.59° (Carlucci et al., Crystal Growth & Design, 2009; COD 4509803). The relaxed volume is 6.7% smaller. In the measured cell, the relaxed fractional coordinates put every atom but H within 0.12 Å of its measured place, and every H within 0.26 Å. A measured place of H is often rough, above all where it was found with X-rays, which hardly see H and put it too near the atom that it is bonded to."], "notes_on_the_results": {"notes": ["DFT reaches this structure both by itself and after a learned potential has taken the relaxation's first steps. No distortion of lower symmetry was looked for, except any that an order of spins or orbitals brings, so the crystal may be unstable against one.", "The lowest orders that were compared lie within 1 meV per magnetic atom of each other, so in this method the crystal would order only below about 10 K, if at all, unless other pairs of spins couple more strongly.", "Its volume ends 7% smaller than in the measured structure from which it began. The calculation leaves out thermal and zero-point expansion.", "The strongest bonds, judged by their lengths, form chains, and the shortest contact between those is H–H at 2.26 Å. Between atoms other than H it is C–C at 3.31 Å.", "The magnetic order is undecided, since the lowest states are too close to rank with confidence.", "The band gap is indirect, from the zone-boundary point k = (0.5, 0, −0.5) to the zone-boundary point k = (0, 0, 0.5). The least direct gap lies at Γ. Here k is in the reciprocal axes of the conventional cell."]}, "run_times": {"relaxation_and_ground_state": ["The learned potential PET-OMat, first guess at the structure, which DFT may not use (64 atoms): 21 s on 4 vCPUs (AMD EPYC).", "r²SCAN+rVV10 single point, 16 runs: from 7 s (64 atoms, 12 k-points, light settings) to 22 s (64 atoms, 20 k-points, spin-polarised) on 16 vCPUs (AMD EPYC), summing to 3.9 min.", "r²SCAN+rVV10 relaxation, 5 runs (64 atoms, spin-polarised): from 18 s (20 k-points, 2 steps) to 2.0 min (64 k-points, 2 steps) on 16 vCPUs, summing to 5.0 min.", "r²SCAN+rVV10 single point with band energies, 2 runs (64 atoms, 64 k-points, spin-polarised): 82 s (bands at 26 k-points) and 1.7 min (bands at 44 k-points) on 16 vCPUs (AMD EPYC).", "Together these used 3.2 vCPU-hours."]}}